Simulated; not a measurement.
{"formula": "Mn(HSO4)2", "space_group": "P2_1/c", "property": "phonon spectrum", "method": {"name": "harmonic phonons by finite displacements in r²SCAN+U", "program": "The DFT code for the forces and phonopy 4.13 for the interpolation, with our own scripts for the force constants and sums", "known_error": "In our tests of r²SCAN on magnetic insulators, mostly with a U, the highest optical frequency at Γ, without any longitudinal shift, was typically 1% from the measured one and at worst 35% (17 crystals), and the entropy, which lacks the spins' part, up to 22% too low (4)."}, "notes": ["The force constants are from frozen waves at 8 distinct wavevectors, on a superlattice that is at least 10 Å across.", "The LO–TO splitting is from Born charges and ε∞ found by perturbation theory with PBEsol+U, on the crystal as relaxed in PBEsol+U, with a U of 3.9 eV on Mn, so the longitudinal modes and the highest frequency are less sure than the rest.", "The optical frequencies at Γ are without the shift of the longitudinal modes.", "The sums over the modes are given whether or not the crystal survives to each temperature, and leave out anharmonicity, thermal expansion and the spins' part.", "An instability between the calculated wavevectors could be missed, as could a weak one to a uniform strain.", "The Debye temperature is that of a Debye spectrum with the same mean frequency, and can lie far from the usual one, which rests on the sound waves.", "Wavevectors q are in the reciprocal axes of the conventional cell.", "The remaining notes are on the crystal's structure and ground state.", "In our tests on oxides of divalent Mn or Ni, the gap in r²SCAN with a U was mostly too narrow, by up to 1.8 eV.", "r²SCAN+U can choose the wrong magnetic order, or give one to a crystal that really has none."], "caution": "Some of these results are doubtful; see the notes after them.", "structure": {"cell": {"a": 5.043, "b": 8.433, "c": 8.273, "beta": 116.54}, "sites": [["Mn", "2a", 0, 0, 0], ["H", "4e", 0.4341, 0.0166, 0.6514], ["S", "4e", 0.3367, 0.6788, 0.2751], ["O", "4e", 0.0841, 0.6254, 0.3008], ["O", "4e", 0.3055, 0.6549, 0.7171], ["O", "4e", 0.3342, 0.5871, 0.1104], ["O", "4e", 0.38, 0.1507, 0.0682]], "relaxed_in": "r²SCAN+U (U = 1.7 eV on Mn)", "starting_structure": "a calculated one from the Materials Project"}, "values": {"has_imaginary_modes": false, "highest_frequency_cm-1": 3361, "optical_frequencies_at_gamma_cm-1": [51, 51, 80, 80, 89, 96, 106, 108, 116, 118, 128, 134, 134, 137, 149, 149, 165, 185, 195, 201, 209, 220, 223, 238, 256, 264, 282, 396, 406, 411, 416, 421, 422, 424, 438, 556, 556, 559, 564, 568, 569, 571, 573, 593, 598, 603, 606, 626, 629, 633, 647, 876, 885, 885, 906, 1058, 1067, 1073, 1097, 1141, 1168, 1187, 1187, 1197, 1213, 1221, 1230, 1262, 1291, 1308, 1354, 3260, 3262, 3298, 3320], "highest_longitudinal_frequency_at_gamma_cm-1": 3361, "frequencies_at_zone_boundary_cm-1": {"q = (1/2, 0, 0)": [40, 55, 74, 75, 81, 85, 92, 96, 102, 107, 107, 116, 118, 126, 134, 141, 148, 154, 166, 171, 179, 181, 195, 199, 215, 232, 244, 254, 256, 281, 401, 404, 412, 412, 420, 425, 429, 435, 555, 558, 560, 567, 568, 570, 570, 579, 588, 598, 608, 610, 628, 633, 643, 660, 879, 881, 894, 906, 1055, 1062, 1079, 1091, 1139, 1159, 1174, 1183, 1221, 1242, 1252, 1252, 1286, 1291, 1329, 1344, 3258, 3264, 3297, 3318], "q = (1/2, 1/2, 1/2)": [44, 44, 76, 76, 76, 76, 89, 89, 94, 94, 120, 120, 138, 138, 138, 138, 146, 146, 165, 165, 179, 179, 206, 206, 228, 228, 232, 232, 268, 268, 404, 404, 405, 405, 427, 427, 434, 434, 560, 560, 564, 564, 570, 570, 574, 574, 598, 598, 599, 599, 639, 639, 651, 651, 889, 889, 893, 893, 1070, 1070, 1070, 1070, 1160, 1160, 1163, 1163, 1225, 1225, 1278, 1278, 1299, 1299, 1316, 1316, 3281, 3281, 3292, 3292], "q = (0, 1/2, 0)": [45, 45, 52, 52, 82, 82, 94, 94, 106, 106, 107, 107, 122, 122, 127, 127, 138, 138, 161, 161, 181, 181, 207, 207, 226, 226, 245, 245, 279, 279, 403, 403, 412, 412, 424, 424, 435, 435, 560, 560, 563, 563, 567, 567, 574, 574, 596, 596, 603, 603, 628, 628, 641, 641, 880, 880, 904, 904, 1071, 1071, 1088, 1088, 1152, 1152, 1194, 1194, 1212, 1212, 1240, 1240, 1289, 1289, 1333, 1333, 3280, 3280, 3321, 3321], "q = (0, 0, 1/2)": [45, 45, 53, 53, 70, 70, 78, 78, 93, 93, 115, 115, 123, 123, 136, 136, 137, 137, 154, 154, 187, 187, 206, 206, 234, 234, 238, 238, 291, 291, 401, 401, 413, 413, 422, 422, 432, 432, 555, 555, 567, 567, 568, 568, 571, 571, 596, 596, 604, 604, 626, 626, 644, 644, 883, 883, 904, 904, 1061, 1061, 1092, 1092, 1174, 1174, 1181, 1181, 1207, 1207, 1217, 1217, 1282, 1282, 1353, 1353, 3261, 3261, 3308, 3308], "q = (0, 1/2, 1/2)": [45, 45, 54, 54, 74, 74, 90, 90, 99, 99, 107, 107, 123, 123, 133, 133, 146, 146, 165, 165, 178, 178, 202, 202, 231, 231, 238, 238, 272, 272, 406, 406, 409, 409, 427, 427, 434, 434, 558, 558, 565, 565, 569, 569, 572, 572, 595, 595, 604, 604, 629, 629, 642, 642, 883, 883, 903, 903, 1069, 1069, 1087, 1087, 1167, 1167, 1185, 1185, 1208, 1208, 1218, 1218, 1308, 1308, 1332, 1332, 3289, 3289, 3295, 3295], "q = (1/2, 1/2, 0)": [48, 48, 66, 66, 78, 78, 95, 95, 104, 104, 119, 119, 124, 124, 136, 136, 150, 150, 170, 170, 187, 187, 194, 194, 226, 226, 232, 232, 268, 268, 403, 403, 406, 406, 428, 428, 435, 435, 561, 561, 565, 565, 570, 570, 571, 571, 598, 598, 600, 600, 635, 635, 651, 651, 881, 881, 899, 899, 1067, 1067, 1073, 1073, 1159, 1159, 1166, 1166, 1230, 1230, 1254, 1254, 1304, 1304, 1324, 1324, 3279, 3279, 3294, 3294], "q = (1/2, 0, 1/2)": [65, 65, 76, 76, 85, 85, 89, 89, 100, 100, 116, 116, 128, 128, 140, 140, 152, 152, 157, 157, 179, 179, 206, 206, 224, 224, 231, 231, 279, 279, 401, 401, 413, 413, 422, 422, 432, 432, 555, 555, 567, 567, 569, 569, 575, 575, 594, 594, 608, 608, 631, 631, 655, 655, 887, 887, 894, 894, 1059, 1059, 1084, 1084, 1147, 1147, 1180, 1180, 1223, 1223, 1277, 1277, 1283, 1283, 1329, 1329, 3261, 3261, 3308, 3308]}, "dispersion_cm-1": {"(ζ, 0, 0)": {"ζ = 0": [0, 0, 0, 51, 51, 80, 80, 93, 96, 106, 108, 116, 119, 131, 134, 137, 140, 149, 149, 166, 185, 195, 201, 209, 222, 238, 240, 256, 264, 314, 396, 406, 411, 417, 421, 422, 425, 438, 556, 556, 559, 568, 569, 571, 573, 573, 593, 599, 603, 606, 626, 629, 647, 661, 876, 885, 885, 906, 1058, 1067, 1073, 1097, 1144, 1168, 1187, 1187, 1197, 1221, 1230, 1262, 1272, 1291, 1335, 1354, 3260, 3262, 3298, 3342], "ζ = 1/4*": [27, 47, 58, 65, 75, 78, 82, 90, 96, 102, 118, 121, 121, 131, 136, 140, 141, 150, 151, 158, 176, 176, 211, 212, 229, 232, 238, 242, 276, 289, 400, 403, 412, 416, 420, 425, 426, 437, 555, 557, 557, 568, 569, 570, 571, 575, 593, 594, 609, 609, 628, 629, 645, 660, 877, 884, 889, 906, 1060, 1060, 1078, 1095, 1141, 1172, 1176, 1185, 1214, 1218, 1248, 1266, 1269, 1291, 1340, 1342, 3259, 3264, 3298, 3329], "ζ = 1/2": [40, 55, 74, 75, 81, 85, 92, 96, 102, 107, 107, 116, 118, 126, 134, 141, 148, 154, 166, 171, 179, 181, 195, 199, 215, 232, 244, 254, 256, 281, 401, 404, 412, 412, 420, 425, 429, 435, 555, 558, 560, 567, 568, 570, 570, 579, 588, 598, 608, 610, 628, 633, 643, 660, 879, 881, 894, 906, 1055, 1062, 1079, 1091, 1139, 1159, 1174, 1183, 1221, 1242, 1252, 1252, 1286, 1291, 1329, 1344, 3258, 3264, 3297, 3318]}, "(0, ζ, 0)": {"ζ = 0": [0, 0, 0, 51, 51, 80, 80, 89, 97, 108, 112, 116, 121, 128, 133, 134, 137, 149, 155, 165, 185, 201, 205, 209, 220, 223, 240, 264, 277, 282, 396, 408, 411, 416, 421, 424, 432, 438, 556, 559, 562, 564, 568, 571, 572, 573, 593, 598, 603, 606, 626, 633, 638, 647, 876, 885, 898, 906, 1067, 1073, 1081, 1097, 1141, 1168, 1187, 1197, 1213, 1220, 1230, 1253, 1279, 1291, 1308, 1354, 3260, 3298, 3320, 3361], "ζ = 1/4*": [27, 29, 45, 54, 61, 81, 83, 90, 97, 107, 108, 117, 120, 123, 130, 131, 141, 150, 151, 170, 183, 191, 201, 216, 219, 225, 237, 258, 278, 280, 398, 408, 409, 415, 421, 429, 430, 438, 558, 560, 562, 564, 567, 570, 573, 573, 594, 599, 600, 605, 627, 631, 637, 645, 877, 883, 900, 906, 1068, 1072, 1083, 1095, 1144, 1162, 1189, 1197, 1212, 1217, 1233, 1249, 1276, 1303, 1310, 1348, 3265, 3293, 3316, 3345], "ζ = 1/2": [45, 45, 52, 52, 82, 82, 94, 94, 106, 106, 107, 107, 122, 122, 127, 127, 138, 138, 161, 161, 181, 181, 207, 207, 226, 226, 245, 245, 279, 279, 403, 403, 412, 412, 424, 424, 435, 435, 560, 560, 563, 563, 567, 567, 574, 574, 596, 596, 603, 603, 628, 628, 641, 641, 880, 880, 904, 904, 1071, 1071, 1088, 1088, 1152, 1152, 1194, 1194, 1212, 1212, 1240, 1240, 1289, 1289, 1333, 1333, 3280, 3280, 3321, 3321]}, "(0, 0, ζ)": {"ζ = 0": [0, 0, 0, 51, 51, 80, 80, 90, 96, 106, 108, 116, 119, 129, 134, 137, 137, 149, 149, 168, 185, 195, 201, 209, 221, 230, 238, 256, 264, 309, 396, 406, 411, 416, 421, 422, 425, 438, 556, 556, 560, 568, 568, 569, 571, 573, 593, 602, 603, 606, 626, 629, 637, 647, 885, 885, 897, 906, 1058, 1067, 1082, 1097, 1166, 1168, 1187, 1187, 1197, 1213, 1221, 1230, 1262, 1291, 1346, 1354, 3260, 3262, 3298, 3321], "ζ = 1/4*": [26, 31, 38, 51, 57, 74, 79, 90, 93, 101, 111, 114, 123, 127, 130, 133, 144, 148, 152, 155, 187, 192, 203, 208, 227, 231, 237, 248, 275, 304, 397, 404, 411, 415, 421, 424, 426, 437, 554, 556, 564, 568, 568, 569, 571, 572, 594, 599, 604, 605, 625, 628, 640, 646, 883, 884, 900, 906, 1058, 1064, 1085, 1096, 1167, 1172, 1182, 1188, 1200, 1214, 1217, 1222, 1271, 1288, 1349, 1354, 3260, 3262, 3301, 3316], "ζ = 1/2": [45, 45, 53, 53, 70, 70, 78, 78, 93, 93, 115, 115, 123, 123, 136, 136, 137, 137, 154, 154, 187, 187, 206, 206, 234, 234, 238, 238, 291, 291, 401, 401, 413, 413, 422, 422, 432, 432, 555, 555, 567, 567, 568, 568, 571, 571, 596, 596, 604, 604, 626, 626, 644, 644, 883, 883, 904, 904, 1061, 1061, 1092, 1092, 1174, 1174, 1181, 1181, 1207, 1207, 1217, 1217, 1282, 1282, 1353, 1353, 3261, 3261, 3308, 3308]}}, "density_of_states": {"bin_width_cm-1": 200, "percent_of_modes": [29, 10, 23, 8, 5, 10, 10, 0, 0, 0, 0, 0, 0, 0, 0, 0, 5]}, "mean_frequency_cm-1": 680, "mean_frequency_by_element_cm-1": {"Mn": 183, "H": 1632, "S": 682, "O": 504}, "debye_temperature_of_the_mean_frequency_K": 1305, "widest_gap_cm-1": 1904, "branch_groups": [{"branches": 30, "range_cm-1": [0, 319], "kinetic_energy_percent": {"O": 66, "Mn": 20, "S": 13}}, {"branches": 8, "range_cm-1": [396, 438], "kinetic_energy_percent": {"O": 92}}, {"branches": 8, "range_cm-1": [553, 580], "kinetic_energy_percent": {"O": 72, "S": 20}}, {"branches": 4, "range_cm-1": [588, 613], "kinetic_energy_percent": {"O": 61, "H": 22, "S": 17}}, {"branches": 4, "range_cm-1": [625, 662], "kinetic_energy_percent": {"H": 58, "O": 34}}, {"branches": 4, "range_cm-1": [876, 908], "kinetic_energy_percent": {"O": 71, "S": 28}}, {"branches": 4, "range_cm-1": [1055, 1097], "kinetic_energy_percent": {"O": 80, "S": 19}}, {"branches": 12, "range_cm-1": [1138, 1354], "kinetic_energy_percent": {"O": 40, "H": 30, "S": 30}}, {"branches": 4, "range_cm-1": [3258, 3361], "kinetic_energy_percent": {"H": 94}}], "zero_point_energy_meV_per_atom": 126.5, "vibrational_free_energy_meV_per_atom": {"50 K": 126, "100 K": 124, "200 K": 115, "298 K": 100, "600 K": 27, "1000 K": -117}, "vibrational_entropy_J_per_K_mol_atoms": {"50 K": 1.9, "100 K": 5.5, "200 K": 11.8, "298 K": 17.0, "600 K": 29.1, "1000 K": 39.9}, "isochoric_heat_capacity_J_per_K_mol_atoms": {"50 K": 3.5, "100 K": 7.0, "200 K": 11.4, "298 K": 14.6, "600 K": 19.8, "1000 K": 22.2}, "isochoric_specific_heat_at_298_K_J_per_g_K": 0.76, "mean_on_site_force_constant_N_per_m": {"Mn": 138, "H": 238, "S": 1274, "O": 410}, "rms_displacement_along_one_axis_at_298_K_Å": null, "rms_displacement_along_one_axis_at_0_K_Å": null, "rms_displacement_by_axis_at_298_K_Å": null}, "measured": ["Measured: standard entropy 52.9 cal/(mol K) (298 K)."], "ground_state": {"method": "r²SCAN+U", "program": "dft", "energy_above_hull_meV_per_atom": 0, "magnetic_order": "antiferromagnetic"}, "notes_on_the_results": {"notes": ["No mode is imaginary at the wavevectors that were calculated. Between them the interpolation dips to 16i cm⁻¹ in a few modes, which is probably its own error. Calculated directly at q = (1/8, 1/4, 1/8), where it gave 12i, the lowest mode is 32 cm⁻¹.", "The zone's boundary is listed only where a wave doubles the cell. The softest mode there has 61% of its kinetic energy on O, 24% on Mn and 13% on S.", "The displacements are unsettled and may be far off, and the sums at 50 to 200 K are less sure than the rest, since they rest on the longest waves, which the interpolation makes too soft.", "The forces are those of its calculated antiferromagnetic order at 0 K.", "The dispersion's lines are in the reciprocal axes of the conventional cell, and run from Γ up to the wave that doubles the primitive cell. A point with * is interpolated, which is least sure for the lowest branches, and can make a real mode imaginary. At ζ = 0 the longitudinal modes have their shift for that direction. Here the interpolation may well make the lowest modes too soft."]}, "run_times": {"this_property": ["r²SCAN+U single point, 226 runs (spin-polarised): from 7 s (26 atoms, 32 k-points) to 3.5 min (208 atoms, 4 k-points) on 16 vCPUs, summing to 2.3 h.", "PBEsol+U single point, 2 runs (26 atoms, spin-polarised): 8 s (36 k-points) and 23 s (144 k-points) on 16 vCPUs (AMD EPYC).", "PBEsol+U relaxation (26 atoms, 36 k-points, spin-polarised, 9 steps): 19 s on 16 vCPUs (AMD EPYC).", "PBEsol+U single point with band energies, 2 runs (26 atoms, 144 k-points, spin-polarised): 23 s (bands at 36 k-points) and 36 s (bands at 134 k-points) on 16 vCPUs (AMD EPYC).", "PBEsol+U DFPT permittivity and Born charges with their ground state (26 atoms, 36 k-points, further k-points of its own for the field's response, spin-polarised): 54 s on 16 vCPUs (AMD EPYC).", "phonopy, phonon spectrum and thermal properties from given force constants (26 atoms): 10 s on 4 vCPUs (AMD EPYC).", "phonopy, phonon density of states from given force constants (26 atoms): 3 s on 4 vCPUs (AMD EPYC).", "phonopy, phonon dispersion from given force constants (26 atoms): 2 s on 4 vCPUs (AMD EPYC).", "Together these used 38 vCPU-hours."]}}